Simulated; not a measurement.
{"material": "amorphous Al₆₄Si₃₆ oxide", "nominal_atomic_percent": {"Al": 23.88, "O": 62.69, "Si": 13.43}, "how_its_cells_were_made": "The learned potential PET-MAD-S 1.6 cooled 6 melts of about 100 atoms (starting temperature 3500 to 4000 K) at 78 to 88 K/ps, with its pressure corrected to DFT's, to 45% of their starting temperature, and then to 300 K in a few ps. VASP, in r²SCAN+rVV10 without spin, then relaxed each glass's atoms and volume at 0 K. Springs kept the hot anions from pairing. So fast a quench leaves more disorder than a real glass has, and the composition may really crystallise or unmix.", "cell": "Number 6 of 6. One cell's values scatter about the glass's.", "atoms_in_the_cell": {"Al": 24, "O": 64, "Si": 14}, "structure": {"method": "A learned potential's quench, last relaxed in r²SCAN+rVV10 by our DFT code.", "cubic_cell_side_angstrom": 10.98, "positions_angstrom": {"Al": [[2.07, 8.82, 3.42], [4.28, 10.86, 3.35], [0.83, 0.37, 10.82], [0.76, 3.57, 8.82], [10.3, 7.38, 3.33], [6.07, 2.22, 2.49], [6.27, 9.36, 1.19], [6.06, 6.07, 1.51], [8.24, 9.29, 6.81], [7.48, 8.58, 4.01], [7.76, 3.06, 6.08], [4.14, 7.86, 2.03], [3.05, 1.34, 9.38], [9.21, 9.68, 1.35], [2.25, 10.61, 7.84], [6.78, 4.62, 4.14], [4.05, 4.83, 3.35], [0.7, 8.34, 0.71], [4.9, 4.81, 6.48], [9.03, 7.07, 6.08], [0.32, 9.38, 5.72], [9.81, 4.03, 3.68], [10.23, 3.45, 0.46], [0.46, 5.09, 6.7]], "O": [[2.8, 7.3, 8.51], [9.88, 8.66, 6.34], [0.21, 0.02, 5.05], [0.88, 1.39, 2.9], [6.42, 10.74, 8.85], [7.02, 1.5, 6.02], [8.91, 2.89, 7.34], [3.43, 7.86, 3.88], [4.41, 1.77, 10.38], [2.86, 1.39, 7.53], [8.74, 9.9, 8.32], [2.37, 4.56, 3.33], [5.69, 7.71, 1.03], [1.51, 5.81, 5.51], [0.2, 3.72, 4.71], [10.79, 5.65, 3.31], [2.26, 1.82, 5.07], [2.14, 3.0, 9.74], [7.09, 5.71, 2.88], [1.11, 3.32, 7.1], [6.82, 2.64, 1.03], [4.49, 1.3, 2.2], [2.79, 5.45, 10.41], [5.16, 8.39, 8.85], [8.85, 7.46, 4.28], [2.41, 0.77, 0.54], [4.57, 5.74, 4.91], [8.64, 1.16, 9.53], [4.25, 7.95, 6.41], [3.7, 10.55, 8.88], [6.22, 5.06, 0.16], [0.95, 5.35, 8.5], [9.58, 0.11, 2.35], [6.5, 4.33, 5.93], [2.5, 10.55, 3.72], [1.71, 9.51, 6.71], [4.8, 9.53, 2.4], [7.55, 7.72, 6.66], [8.77, 4.36, 0.5], [3.66, 3.62, 6.39], [0.89, 7.32, 10.33], [4.88, 5.86, 7.82], [5.22, 10.07, 10.98], [8.3, 3.71, 4.46], [9.85, 5.63, 6.45], [6.93, 1.06, 3.42], [7.57, 10.04, 5.2], [0.01, 9.91, 0.34], [10.19, 3.21, 9.53], [10.76, 1.64, 0.53], [7.68, 9.18, 2.34], [8.0, 9.96, 10.97], [0.77, 4.28, 0.54], [5.42, 3.64, 3.41], [7.45, 3.43, 9.48], [10.21, 8.11, 1.75], [1.35, 0.43, 9.17], [3.25, 3.3, 1.13], [5.07, 0.04, 4.86], [0.57, 8.39, 4.17], [5.94, 7.88, 4.27], [9.87, 2.93, 2.32], [4.36, 6.06, 2.17], [2.22, 8.33, 1.72]], "Si": [[2.29, 4.06, 0.09], [1.39, 0.73, 4.27], [3.68, 1.72, 0.82], [7.28, 3.88, 0.08], [2.49, 2.57, 6.48], [8.73, 2.65, 8.9], [10.44, 1.4, 2.14], [4.6, 7.42, 4.95], [5.12, 9.92, 9.41], [7.94, 10.68, 9.46], [6.64, 0.45, 4.9], [4.33, 7.35, 7.93], [1.85, 6.41, 9.46], [1.12, 4.97, 4.2]]}}, "density": {"method": "The volume that VASP's r²SCAN+rVV10 gave after the learned potential's quench.", "known_error": "It was 4% from the measured density (root mean square) in 45 oxide glasses and dense films.", "g_per_cm3": 2.59}, "thermal_conductivity": {"method": "Calculated by the harmonic theory of Allen and Feldman, in r²SCAN+rVV10 without spin, by our plane-wave PAW DFT code. That relaxed the cell's atoms again at its volume, to 0.003 eV/Å, and found its force constants by perturbation theory, at 500 eV and Γ. They were interpolated to 4×4×4 wavevectors, with the long-ranged forces of the Born charges. A mode's diffusivity sums its couplings to the others by the heat flux, and we gave that sum's delta function a Gaussian's standard deviation of 1.5 meV, which is four spacings of the lower half of the modes. The modes have Bose–Einstein statistics, and the structure is frozen at every temperature. Anharmonicity, the long free paths of sound waves, any electrons' heat and a film's interfaces are left out.", "known_error": "It usually reads low, and it failed its check on films. For about 55 bulk oxide glasses at room temperature, it gave a median 0.8 of the measured value, and 0.65 to 1.1 for eight in ten. About a quarter of those were measured as diffusivities, which we multiplied by our own heat capacities. For 19 oxide and nitride films the median was 0.8 too, but that range was 0.5 to 1.6, and it predicted the changes between one laboratory's films no better than assuming none. In–Zn and In–Ga–Zn oxides read 0.45 to 0.75, and no oxide of Hf or Zr could be checked. Other temperatures are nearly unchecked, and the cold values can be much lower still, as Si₃N₄'s was at 100 K.", "at_300_k_w_per_m_k": 0.976, "along_x_y_and_z_at_300_k_w_per_m_k": [0.982, 0.951, 0.996], "by_temperature_w_per_m_k": {"100 K": 0.436, "150 K": 0.64, "200 K": 0.788, "250 K": 0.896, "300 K": 0.976, "400 K": 1.08, "500 K": 1.15, "600 K": 1.19}}, "dielectric_response": {"method": "Perturbation theory in r²SCAN+rVV10 by our DFT code, on a shifted 2×2×2 mesh, with the ions' part from the harmonic modes at Γ. One soft mode can dominate that part in a cell.", "known_error": "These weren't themselves checked against measurements. In 356 oxide cells both constants were a median 2% above those of a method in VASP, whose static constant erred by about 25% against measured oxides. That one was 1.6 to 1.8 times too high for five of nine films with much La or Zr, and only 0.4 to 0.6 of the four highest measured constants, those of Nb₂O₅, SrTa₂O₆, LaLuO₃ and a bismuth borate.", "electronic_dielectric_constant": 2.43, "static_dielectric_constant": 6.26, "mean_born_charges_e": {"Al": 2.65, "O": -1.68, "Si": 3.12}}, "run_times": ["r²SCAN+rVV10 relaxation, perturbation theory with a field and Allen–Feldman sums in our DFT code (102 atoms): 427 s on 16 vCPUs (AMD EPYC)."]}